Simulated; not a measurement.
{"formula": "LiSr2ReO6", "space_group": "Fm-3m", "property": "refractive index and optical absorption", "method": {"name": "r²SCAN by independent particles, moved to HSE06's gap, without excitons, local fields, phonons or spin–orbit coupling", "program": "dft", "known_error": "In our tests on 54 crystals with direct gaps over 1.2 eV, it missed the refractive index measured below the gap by 3% on average, while Abbe numbers were about a quarter too high, and absorption near the edge was often only half the measured."}, "notes": ["If p, d or f levels of Re form a band edge, spin–orbit coupling mixes them, which can brighten a weak or forbidden transition, though not one that parity forbids.", "The onsets share the error of HSE06's gap. In our tests on 25 oxides of early transition metals to which it gave 2 to 4 eV, HSE06 missed the measured gap, mostly an edge of absorption, by 0.4 eV on average, and was usually too wide.", "The remaining notes are on the crystal's structure and ground state.", "A real form can lie above another if it is made at high pressure or temperature. DFT can also misrank two forms, as r²SCAN puts rutile above anatase, and hcp Co above bcc.", "The gap in r²SCAN is typically 20 to 30% too narrow, by our tests."], "caution": "The crystal's structure or ground state is in some doubt; see the notes after the results.", "values": {"refractive_index_at_long_wavelengths": 2.23, "electronic_permittivity": 4.99, "refractive_index_at_589_nm": 2.36, "abbe_number": 13, "onset_of_direct_absorption_at_1_per_μm_eV": 3.43, "onset_above_band_gap_eV": 0.36, "onset_of_direct_absorption_at_10_per_μm_eV": 3.82, "direct_absorption_at_589_nm_per_μm": 0, "efficiency_of_an_ideal_solar_cell_0.5_μm_thick_by_direct_absorption_percent": 1.7}, "structure": {"cell": {"a": 7.848}, "sites": [["Li", "4a", 0, 0, 0], ["Sr", "8c", 0.25, 0.25, 0.25], ["Re", "4b", 0.5, 0.5, 0.5], ["O", "24e", 0.2618, 0, 0]], "relaxed_in": "r²SCAN", "starting_structure": "a calculated one from the Materials Project"}, "ground_state": {"method": "r²SCAN", "program": "dft", "energy_above_hull_meV_per_atom": 7, "magnetic_order": "none"}, "notes_on_the_results": {"notes": ["Every transition is moved up by 0.94 eV, which makes the least direct gap 3.15 eV, as in HSE06. The band gap in HSE06 is 3.07 eV, and without phonons nothing is absorbed between the two.", "The transition across r²SCAN's least direct gap, at X, is forbidden or nearly so: its Kane energy 2|p|²/m is under 0.01 eV. The first transition at that point whose mean Kane energy is 1 eV or more lies 0.75 eV higher.", "Up to 10 eV, the mean ε₂, smoothed, has peaks of 9.9 at 4.2 eV and 7.8 at 4.9 eV.", "Sunlight (AM1.5G) offers 1.5 mA/cm² above the band gap of 3.07 eV, of which a film 500 nm thick on a mirror, with no reflection at its front, absorbs 0.7 by direct transitions. With only the radiative loss of a perfect absorber with that gap, a film's efficiency would be 1.7%.", "The remaining notes are on the crystal's structure and ground state.", "The crystal lies 7 meV per atom above another structure of this formula, one from the Materials Project in space group I4/m."]}, "run_times": {"this_property": ["HSE06 single point (10 atoms, 4×4×4 k-mesh): 10 s on 16 vCPUs (AMD EPYC).", "r²SCAN single point with independent-particle optics, 2 runs (10 atoms, 5×5×5 k-mesh): 5 s (1 k-point for the optics, 30 empty bands) and 21 s (43 empty bands) on 4 vCPUs (AMD EPYC).", "Together these used 4.4 vCPU-minutes."]}}